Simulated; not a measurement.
{"formula": "YNiRhSi2", "space_group": "I-4m2", "property": "Bader charges", "method": {"name": "r²SCAN, with Bader's analysis of the density", "program": "our DFT code", "known_error": "In our tests on over 100 crystals, our DFT code's and VASP's mean charges of an element differed by 0.01 e in the median, and by about 0.3 e at most, in perchlorates, where our DFT code's match a calculation with all the electrons."}, "notes": ["A Bader charge is not an oxidation state: in a salt it's usually smaller, and in an alloy it also counts how the atoms share the space.", "Our own script averages the atoms' charges, and gives any maximum of the density on a bond between two like atoms of a non-metal or metalloid to those atoms.", "Electrons between the atoms, as in an electride, count as an atom's unless the density has a maximum there."], "caution": "The crystal's structure or ground state is in some doubt; see the notes after the results.", "structure": {"cell": {"a": 3.967, "c": 9.887}, "sites": [["Y", "2a", 0, 0, 0], ["Ni", "2c", 0, 0.5, 0.25], ["Rh", "2d", 0, 0.5, 0.75], ["Si", "4e", 0, 0, 0.3782]], "relaxed_in": "r²SCAN", "starting_structure": "a calculated one from the Open Quantum Materials Database"}, "values": {"mean_charges_e": {"Y": 1.74, "Ni": -0.38, "Rh": -1.28, "Si": -0.04}, "mean_basin_volumes_Å3": {"Y": 14.4, "Ni": 13.6, "Rh": 19.5, "Si": 15.1}}, "ground_state": {"method": "r²SCAN", "program": "our DFT code", "energy_above_hull_meV_per_atom": 39, "magnetic_order": "antiferromagnetic", "kind_of_order_is_decided_in_this_method": false}, "notes_on_the_results": {"notes": ["The remaining notes are on the crystal's structure and ground state.", "The magnetic order is undecided, since the lowest states are too close to rank with confidence. DFT often gives a metal weak moments that the real one lacks, so this one's may not be real."]}, "run_times": {"this_property": ["Our DFT code, r²SCAN single point with Bader charges (10 atoms, 600 k-points, spin-polarised): 64 s on 16 vCPUs (AMD EPYC)."]}}